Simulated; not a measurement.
{"fragment": "MoCl4", "formula": "MoCl4", "covered_by": "CH3*, 10 in the cell, or 7.4 a nm²", "face": "Mo₃Si(110)", "about": "Part of a network of reactions for the thermal atomic layer deposition of Mo3Si on itself. The slab was cut from the crystal at rev-vdW-DF2's lattice (a = 4.891 Å), and is 6.7 Å thick, with its lowest 44% of atoms held and Si outermost. In rev-vdW-DF2 it had the lowest surface energy of 15 endings of 5 low-index faces that aren't polar, each in its smallest cell, at chemical potentials midway between those of the film's equilibria with its two neighbouring solids. In rev-vdW-DF2's tests of this slab with Cl, CO and an adatom, a finer k-mesh than the energies' moved an energy of adsorption by up to 0.008 eV (0.5%), a wider cell (where the site was the same) by 0.005 eV (0.3%), and more held layers by 0.05 eV (3.1%), where the percentages are of those energies' mean size.", "method": "Plane-wave PAW DFT in our DFT code. rev-vdW-DF2 made the structures and vibrations, from starts that learned potentials proposed, and r²SCAN+rVV10, optB88-vdW and RPBE are single points on those structures. optB88-vdW is close kin to rev-vdW-DF2, so their agreement shows little. RPBE has no dispersion, so it binds large fragments too weakly, to the slab and to each other. A star marks what is adsorbed. Energies are electronic, with no zero-point energy unless they say so. PET-MAD ran with D3 dispersion. The slab is Mo48Si24, with its lowest 32 atoms held, in a cell of 1.35 nm² by 27.5 Å, with a dipole correction. Its k-mesh is 2×2 shifted for structures and 3×3 shifted for energies, which are extrapolated from a Gaussian smearing of 0.2 eV. Each energy had a search for lower electronic states. rev-vdW-DF2's also tested for a magnet, and the other methods have spin only where it found one. In a bond or a structure the slab's atoms are marked (s) and the layer's (l), and z is from the slab's highest atom under the layer alone. Atoms count as bonded within 1.22 times the sum of their covalent radii plus 0.1 Å, and hollows of different stacking aren't told apart. Wavenumbers are with the slab held still, so by the reduced mass the stretch of a bond to one of its atoms is too low, by up to about half where that atom is much the lighter. The layer is held still too, so the stretch of a heavy atom's bond to one of its light atoms can be several times too low. The layer's copies are spectators, and whatever the equation names is added to them. Every structure has that same count, which stay whole on the slab but are arranged anew, and its energy is taken against the layer alone, as its own search arranged it, which needn't be the lowest way. What is added can squeeze the spectators into the rest of a small cell, which can cost more than on a wide face at this coverage. Only a metal atom that is added, bare or in a complex, may bond to spectators, and not if one of its ligands is their like. Any other bond to one counts as another species, and so as another step. Whether such a layer would form, or last at a process's temperature, isn't tested here.", "the_layer_alone_in_rev-vdW-DF2": {"copies_by_their_bonds": {"C to 1 Si": 8, "C to 1 Mo": 2}}, "known_errors": ["Against 9 binding energies of H, O and small molecules on Ru, Rh and Ir, derived from measurements, the mean absolute error was 0.33 eV (29% of the mean size) in rev-vdW-DF2, 0.49 (43%) in r²SCAN+rVV10, 0.33 (29%) in optB88-vdW and 0.29 (25%) in RPBE. In rev-vdW-DF2, all of them were too strong. RPBE's error is mostly that of NH₃ and two alkanes, which it binds too weakly or not at all. In rev-vdW-DF2, 7 differences between them of over 0.2 eV (0.61 on average) were 25% off, and 100% had the right sign. So rev-vdW-DF2 missed our pass mark (0.2 eV and 25%, with differences under 50% off and 85% right in sign). Trends between faces are barely tested. No measured case had a halogen, a precursor or a large ligand, or was on Mo or a compound.", "In all 26 whole reactions that were checked against tabulated enthalpies (of metal halides, carbonyls and RuO₄), all four methods put the way from the gaseous precursor to the film too far uphill, by a mean 1.6 to 1.9 eV a molecule (47% to 57% of the mean size). Their spread doesn't show this error, and how it's shared among the steps is unknown.", "That check is of clean faces. Among spectators only two values were checked, water's binding among O on Ru and CO's barrier to burning among O on Rh (with 0.44 of a layer, against the measured 0.5), and the mean absolute error was 0.18 eV (20% of the mean size) in rev-vdW-DF2, 0.33 (37%) in r²SCAN+rVV10, 0.18 (21%) in optB88-vdW and 0.27 (30%) in RPBE. These are too few for a pass.", "A lower arrangement may exist. A fragment that is no step's reactant has seldom had such a start.", "Of 161 random states and tops on covered faces, a search twice as long from another seed found one lower by over 0.1 eV for 29 (18%), by 1.12 eV at most, and only a higher one for 25. It found one for 1 of the 2 that had none.", "In 14 random cases with no spin in the narrower cells, VASP's r²SCAN+rVV10 gave the saddles' heights over their two ends within 0.008 eV of this program's on average (1.0% of their mean size), and 0.04 eV at worst."], "search": "The learned potential PET-MAD relaxed 56 starts, and then 32 changes to the lowest. The starts brought the free molecule down onto the layer or into a hole in it, or took its poses from the clean face, so a lower form may lie behind a barrier. Another learned potential relaxed the lowest again. DFT relaxed 6 of the proposed structures.", "reaction": "MoCl4(g) → MoCl4*", "its_energy_eV": {"covered": {"rev-vdW-DF2": -0.34, "r²SCAN+rVV10": -0.41, "optB88-vdW": -0.48, "RPBE": 0.22, "range": "0.70 eV, 193% of their mean size (0.14 eV without RPBE)", "signs": "differ, but only by RPBE's"}, "clean": {"rev-vdW-DF2": -3.28, "r²SCAN+rVV10": -2.98, "optB88-vdW": -3.21, "RPBE": -1.45}}, "rise_from_the_clean_face_eV": {"rev-vdW-DF2": 2.93, "r²SCAN+rVV10": 2.56, "optB88-vdW": 2.72, "RPBE": 1.66, "range": "1.27 eV, 51% of their mean size (0.37 eV without RPBE)", "signs": "agree"}, "entrance": {"about": "A rough estimate of what it costs to get through the layer. PET-MAD pressed the molecule through the layer onto the slab and lifted it off in several ways, and DFT relaxed only the highest point of the lowest one or two, with the height of its centre held and springs that keep its bonds from stretching far, which can raise it. A point whose layer then moved by over 0.8 Å is passed over, so the easiest way in may be lower. It lay 2.4 Å from the slab. That is no saddle, it includes any rearranging of the layer, and the factor has no entropy. In rev-vdW-DF2 it takes 1.2 eV/Å to hold it there, so it's on a steep slope, and the top lies elsewhere.", "above_the_free_molecule_eV": {"r²SCAN+rVV10": 0.23, "optB88-vdW": 0.5, "RPBE": 2.64, "signs": "agree"}, "°C": [200, 300, 400], "log10_Boltzmann_factor": {"rev-vdW-DF2": [-4.8, -4.0, -3.4], "r²SCAN+rVV10": [-2.4, -2.0, -1.7], "optB88-vdW": [-5.4, -4.4, -3.8], "RPBE": [-28.1, -23.2, -19.8], "range": [25.7, 21.2, 18.1], "range_without_RPBE": [3.0, 2.4, 2.1]}}, "in_rev-vdW-DF2": {"bonded": "it lies clear of the slab", "bonded_on_the_clean_face": "Mo to 3 Mo and 1 Si; Cl to 1 Si (×2); Cl to 1 Mo (×2)", "bonds_to_the_slab_Å": "none, and the nearest contact is 5.05 Å", "own_bonds_Å": {"Mo1–Cl2": 2.25, "Mo1–Cl3": 2.24, "Mo1–Cl4": 2.25, "Mo1–Cl5": 2.25}, "bader_charge_e": -0.12, "bader_charges_e": {"Mo1": 1.7, "Cl2": -0.46, "Cl3": -0.43, "Cl4": -0.46, "Cl5": -0.46}, "work_function_eV": {"the_layer_alone": 4.2, "with_it": 4.65}, "moment_of_the_cell_μB": 1.95, "wavenumbers_cm-1": "9 13 15 24 37 40 80 80 90 94 95 350 406 407 411", "to_the_nearest_spectators_Å": ["Cl2–H(l) 3.09", "Cl4–H(l) 3.14", "Cl4–H(l) 3.29"], "structure_Å": "Mo1 0.00 0.00 5.46; Cl2 0.97 -1.86 4.65; Cl3 -0.17 -0.29 7.68; Cl4 -2.09 0.26 4.67; Cl5 1.25 1.84 5.14; H(l) 1.64 -3.18 1.93; H(l) -3.73 0.90 2.07; H(l) -2.03 1.97 1.87"}, "notes": ["MoCl4* is bound differently on the clean face (Mo to 3 Mo and 1 Si; Cl to 1 Si (×2); Cl to 1 Mo (×2)), so the two faces' values are of unlike states."], "doubts": ["Some of these results are doubtful; see the notes after them."], "notes_on_the_results": {"doubts": ["On PET-MAD 41 of 112 starts of MoCl4* on the clean face broke up, so it may split as it lands. Its state is only the lowest that stayed whole."]}, "run_times": ["a search for a fragment's layers with the learned potential PET-MAD (168 atoms): 8,028 s on 16 vCPUs (AMD EPYC).", "anneals by molecular dynamics, and relaxations with a learned potential, and not DFT (112 atoms): 88 s on one shared H100.", "relaxations with a learned potential, and not DFT, 2 runs (112 to 117 atoms): 1 to 2 s each on one shared H100.", "rev-vdW-DF2 relaxation of a slab in our DFT code, 10 runs (112 to 117 atoms): 105 to 1,294 s each on 16 vCPUs (AMD EPYC, Intel Xeon).", "rev-vdW-DF2 single point on a slab in our DFT code, with a search for lower electronic states, 5 runs (112 atoms): 89 to 676 s each on 16 vCPUs (AMD EPYC, Intel Xeon).", "a search for a fragment's poses with the learned potential PET-MAD (77 atoms): 916 s on 16 vCPUs (AMD EPYC).", "a search for a fragment's poses among spectators with the learned potential PET-MAD (117 atoms): 982 s on 16 vCPUs (AMD EPYC).", "r²SCAN+rVV10 single point on a slab in our DFT code, with a search for lower electronic states, 2 runs (112 atoms): 165 to 303 s each on 16 vCPUs (AMD EPYC, Intel Xeon).", "optB88-vdW single point on a slab in our DFT code, with a search for lower electronic states, 2 runs (112 atoms): 75 to 151 s each on 16 vCPUs (AMD EPYC).", "RPBE single point on a slab in our DFT code, with a search for lower electronic states, 2 runs (112 atoms): 93 to 216 s each on 16 vCPUs (Intel Xeon).", "rev-vdW-DF2 single point on a slab in our DFT code, with a search for lower electronic states, 3 runs (117 atoms): 268 to 406 s each on 32 vCPUs (AMD EPYC, Intel Xeon).", "rev-vdW-DF2 force constants of an adsorbate by finite differences in our DFT code (117 atoms): 2,002 s on 16 vCPUs (Intel Xeon).", "r²SCAN+rVV10 single point on a slab in our DFT code, with a search for lower electronic states, 2 runs (117 atoms): 255 to 505 s each on 32 vCPUs (AMD EPYC).", "optB88-vdW single point on a slab in our DFT code, with a search for lower electronic states, 2 runs (117 atoms): 270 to 685 s each on 32 vCPUs (AMD EPYC, Intel Xeon).", "RPBE single point on a slab in our DFT code, with a search for lower electronic states, 2 runs (117 atoms): 138 to 451 s each on 32 vCPUs (AMD EPYC, Intel Xeon).", "rev-vdW-DF2 relaxation with a molecule's height held in our DFT code, with the learned potential PET-MAD choosing the steps, 2 runs (117 atoms): 266 to 402 s each on 16 vCPUs (AMD EPYC, Intel Xeon)."]}